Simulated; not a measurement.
{"formula": "SrNiTiS3", "space_group": "P2_1/m", "property": "band gap", "method": {"name": "HSE06, without phonons or spin–orbit coupling", "program": "dft", "known_error": "In our tests on 44 magnetic insulators of 3d metals, HSE06 missed the measured gap, mostly an edge of absorption, by 0.7 eV on average, and was usually too wide."}, "notes": ["Whether the gap is direct is judged in the zone of the magnetic cell, which is twice as large as the crystal's primitive cell and folds its bands.", "HSE06 can open a false gap in a magnetic chalcogenide, pnictide or intermetallic compound of V, Cr, Fe, Co or Ni that is really a metal, or make a real gap far too wide: in one of our tests three times the measured one.", "The remaining notes are on the crystal's structure and ground state.", "r²SCAN's large moments can open a gap in a chalcogenide or pnictide of Fe, Co or Ni that is really a metal, as FeSe is, though a real gap may also be over twice as wide.", "r²SCAN can choose the wrong magnetic order, or give one to a crystal that really has none."], "caution": "Some of these results are doubtful; see the notes after them.", "values": {"band_gap_eV": 1.03, "gap_type": "indirect", "least_direct_gap_eV": 1.15, "sizes_of_the_largest_moments_within_atomic_spheres_μB": {"Ni": 0.84, "Ti": 0.67}}, "structure": {"cell": {"a": 7.673, "b": 3.665, "c": 8.507, "beta": 108.41}, "sites": [["Sr", "2e", 0.2194, 0.25, 0.2523], ["Ni", "2e", 0.0941, 0.25, 0.6012], ["Ti", "2e", 0.6943, 0.25, 0.1725], ["S", "2e", 0.1047, 0.25, 0.8645], ["S", "2e", 0.5429, 0.25, 0.8551], ["S", "2e", 0.7714, 0.25, 0.4632]], "relaxed_in": "r²SCAN", "starting_structure": "a calculated one from the Alexandria database"}, "ground_state": {"method": "r²SCAN", "program": "dft", "energy_above_hull_meV_per_atom": 22, "band_gap_eV": 0.05, "magnetic_order": "antiferromagnetic"}, "notes_on_the_results": {"notes": ["HSE06's state is the lower of two that were found with the d or f orbitals filled differently, by 4 meV per atom.", "The remaining notes are on the crystal's structure and ground state.", "DFT often gives a metal weak moments that the real one lacks, so this one's may not be real."]}, "run_times": {"this_property": ["HSE06 single point with band energies, 3 runs (24 atoms, 18 k-points, bands at 7 k-points, spin-polarised): 78 s to 1.9 min each on 16 vCPUs (AMD EPYC), summing to 5.0 min.", "PBEsol+U single point, 2 runs (24 atoms, 8 k-points, spin-polarised): 17 to 18 s each on 4 vCPUs (AMD EPYC).", "PBEsol+U search for the lowest filling of the orbitals (24 atoms, 8 k-points, spin-polarised, light settings): 5.1 min on 4 vCPUs (AMD EPYC).", "Together these used 1.7 vCPU-hours."]}}